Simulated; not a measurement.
{"formula": "Ti3Mn2Al", "space_group": "P4/mmm", "property": "optical response and colour of a metal", "method": {"name": "r²SCAN", "program": "dft", "known_error": "In our tests on 21 metals, its reflectance near 633 nm missed the measured one by 4 percentage points in the median, but by 19 to 28 in copper, TiN and AuAl₂, and in an earlier test by 38 in VN."}, "notes": ["The spectrum is that of independent particles, without local fields or spin–orbit coupling. The free electrons' damping isn't calculated, but taken as 0.1 eV. The transitions between bands are smeared by 0.1 eV, and their lifetimes, which would smooth peaks and dips, are left out.", "A reflectance is a flat surface's at normal incidence, and the colour is that of its mirror reflection in daylight. They and ε are means over polarisations. The film is free-standing and has that mean ε, and the sunlight is AM1.5G. The sphere is far smaller than the wavelength, and a value for a range is a mean over photon energy.", "The lowest plasmon is taken as the first energy at which ε₁ rises through zero with an ε₂ under 2, or under 5 if that zero is sharp. The strongest peak of energy loss can lie far higher. Over 8 eV ε₁ often grazes zero, so the plasmon can be many eV wide, and another zero could have counted. Its energy hasn't been tested against measurement."], "structure": {"cell": {"a": 3.039, "c": 9.152}, "sites": [["Ti", "1a", 0, 0, 0], ["Ti", "2g", 0, 0, 0.308], ["Mn", "2h", 0.5, 0.5, 0.1681], ["Al", "1d", 0.5, 0.5, 0.5]], "relaxed_in": "r²SCAN", "starting_structure": "a calculated one from the Open Quantum Materials Database"}, "values": {"unscreened_plasma_energy_of_free_electrons_eV": 3.16, "least_unscreened_plasma_energy_over_polarisations_eV": 1.91, "polarisation_of_plasmon_and_onset": "across c", "lowest_plasmon_eV": 16.38, "interband_onset_eV": null, "reflectance_percent": {"450 nm": 60, "550 nm": 61, "633 nm": 58, "650 nm": 58}, "permittivity_at_633_nm": {"ε1": 21, "ε2": 36}, "interband_ε2": {"0.5 eV": 21, "0.75 eV": 28, "1 eV": 32, "1.25 eV": 22, "1.5 eV": 23, "2 eV": 37, "3 eV": 25, "5 eV": 8.3}, "colour_CIELAB": {"L*": 82, "a*": -1, "b*": 0, "C*": 1}, "sunlight_absorbed_by_an_opaque_piece_percent": 43, "daylight_through_a_10_nm_film_percent": 10, "width_of_hyperbolic_range_eV": 0.04, "absorption_of_a_small_sphere_in_water_um2_per_um3": {"400 to 700 nm": 7.7, "700 to 1350 nm": 2.8}, "mean_interband_ε2_from_800_to_2500_nm": 26}, "ground_state": {"method": "r²SCAN", "program": "dft", "energy_above_hull_meV_per_atom": 38, "magnetic_order": "none"}, "notes_on_the_results": {"notes": ["The free electrons' plasma energy is 3.16 eV (3.6 across c and 1.9 along c). The plasmon is given for light polarised across c, where the crystal conducts best. That polarisation's ε₁ first rises through zero at 0.57 eV, but with an ε₂ of 31 that is too damped to count as a plasmon. The lowest zero that is sharp, or has little loss, is the plasmon at 16.38 eV.", "Up to 8 eV, the mean ε₂ of the transitions between bands has local peaks of 32 at 1.0 eV, 39 at 2.1 eV and 6.1 at 7.1 eV. For light polarised across c, the ε₂ of the transitions between bands is already over 1 at 0.3 eV, the lowest energy that is looked at, so no onset is given. A clear window, in which it stays under 1 just above the plasmon, is looked for only where the plasmon lies under 5 eV.", "The absorption of a small sphere of it in water has no strong, clear peak between 0.5 and 5 eV, but rises to 52 μm² per μm³ by 5 eV. The sphere's plasmon needs ε₁ near −3.5 and a small ε₂.", "From 2.56 eV to 2.97 eV, ε₁ is negative for one polarisation and positive for another, and that is the widest of several such stretches. But to count as hyperbolic it has to be larger in size than ε₂ in both, and no such range is 0.05 eV wide. Within that stretch it comes nearest at 2.84 eV, where ε is −3.7 + 26i across c and 2.0 + 26i along c."]}, "run_times": {"this_property": ["r²SCAN single point with independent-particle optics (6 atoms, 726 k-points, 52 empty bands, k·p interpolation between the k-points): 5.9 min on 4 vCPUs (AMD EPYC)."]}}